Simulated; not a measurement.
{"formula": "C18H24FeN14O6", "space_group": "R-3", "property": "band gap", "method": {"name": "HSE06, without phonons or spin–orbit coupling, but for the values that name the coupling", "program": "dft", "known_error": ""}, "notes": ["If this gap lies between the filled and the empty d levels of Fe, HSE06 may overstate it, since in pyrite it sets such levels over 1 eV farther apart than GW does (Zhang and Jiang, 2021, Front. Chem. 9, 747972).", "HSE06's band edges were sought on its k-mesh, at points where the ground state's bands lie at or near their edges, and where its own levels pointed to a narrower gap. So a place that symmetry doesn't fix is usually taken from those bands, and is only rough.", "Coordinates of k are in the reciprocal axes of the conventional cell."], "caution": "The crystal's structure or ground state is in some doubt; see the notes after the results.", "values": {"band_gap_eV": 3.14, "gap_type": "indirect, but nearly direct", "valence_top_at": "zone-boundary point k = (0, 1, 0.5)", "conduction_bottom_at": "near k = (0, 0.04, 0.34)", "least_direct_gap_eV": 3.16, "least_direct_gap_at": "zone-boundary point k = (0.5, 0, 0.5)", "band_gap_with_spin_orbit_eV": 3.1}, "structure": {"cell": {"a": 12.077, "c": 13.932}, "sites": [["Fe", "3a", 0, 0, 0], ["C", "18f", 0.0047, 0.1623, 0.17], ["C", "18f", 0.0455, 0.4267, 0.8584], ["C", "18f", 0.06, 0.5041, 0.7135], ["O", "18f", 0.0484, 0.9291, 0.3937], ["N", "6c", 0, 0, 0.3936], ["N", "18f", 0.0228, 0.5756, 0.2205], ["N", "18f", 0.045, 0.1537, 0.079], ["H", "18f", -0.0005, 0.3728, 0.922], ["H", "18f", 0.0312, 0.5182, 0.6436], ["H", "18f", 0.0531, 0.9212, 0.7869], ["H", "18f", 0.0361, 0.8223, 0.5639]], "relaxed_in": "r²SCAN+rVV10", "starting_structure": "a measured one from the Crystallography Open Database"}, "ground_state": {"method": "r²SCAN+rVV10", "program": "dft", "energy_above_hull_meV_per_atom": 291, "band_gap_eV": 1.57, "magnetic_order": "none"}, "notes_on_the_results": {"notes": ["The gap with spin–orbit coupling is HSE06's, less the 0.04 eV that the coupling takes from the gap in r²SCAN on this structure.", "The remaining notes are on the crystal's structure and ground state.", "Its volume ends 10% smaller than in the measured structure from which it began. The calculation leaves out thermal and zero-point expansion.", "An atom of Fe has a shortest bond of 1.99 Å, against 2.20 in the starting structure. So it may have ended in a lower spin state than the real crystal's, and then the structure, moments and gap aren't the real one's."]}, "run_times": {"this_property": ["HSE06 single point with band energies (63 atoms, 3×3×3 k-mesh, bands at 4 k-points): 1.7 min on 16 vCPUs (Intel Xeon).", "r²SCAN single point, 2 runs (63 atoms): 7 s (3×3×3 k-mesh) and 10 s (81 k-points) on 16 vCPUs.", "r²SCAN single point with band energies, 2 runs (63 atoms, 3×3×3 k-mesh): 9 s (bands at 36 k-points) and 18 s (bands at 69 k-points) on 16 vCPUs (AMD EPYC).", "r²SCAN+SOC single point with band energies (63 atoms, 3×3×3 k-mesh, with a search for the band edges over many further k-points): 21 s on 16 vCPUs (AMD EPYC).", "Together these used 44 vCPU-minutes.", "Of these, the runs added for a study of the band edges with spin–orbit coupling (methods run: r²SCAN, r²SCAN+SOC) used 17 vCPU-minutes.", "A calculation may also rest on runs that weren't added for it."]}}